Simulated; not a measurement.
{"formula": "SrPd2P2", "space_group": "I4/mmm", "property": "vacancy", "of": {"defect": "Pd vacancy", "charge": 0}, "method": {"name": "r²SCAN supercell, relaxed in a fixed cell", "program": "dft", "known_error": "In 25 pure metals the vacancy's energy was 0.3 eV from the measured one on average and up to 1.1 eV off; no alloy or metallic compound was checked, and of magnetic compounds only two oxides, whose O vacancies were 0.3 and 0.9 eV too high."}, "notes": ["It is in a supercell of 50 atoms that repeats every 9.5 Å.", "In the compound the chemical potential of Pd is at most its element's, and wherever it is lower, the vacancy costs less by as much."], "caution": "The crystal's structure or ground state is in some doubt; see the notes after the results.", "values": {"formation_energy_with_its_atom_put_in_its_element_eV": 0.8, "the_same_with_no_atom_moved_eV": 0.91, "element_as": "fcc Pd (space group Fm-3m, ferromagnetic in r²SCAN, unlike the real metal; the moments lower that metal by about 10 meV per Pd atom)", "change_of_net_moment_muB": 0.0}, "structure": {"cell": {"a": 4.25, "c": 9.768}, "sites": [["Sr", "2a", 0, 0, 0], ["Pd", "4d", 0, 0.5, 0.25], ["P", "4e", 0, 0, 0.3862]], "relaxed_in": "r²SCAN", "starting_structure": "a measured one from the Crystallography Open Database"}, "ground_state": {"method": "r²SCAN", "program": "dft", "energy_above_hull_meV_per_atom": 6, "magnetic_order": "none"}, "notes_on_the_results": {"notes": ["Relaxing moves the nearest atoms: 4 P by 0.03 Å outwards; 4 Pd by 0.02 Å outwards.", "A learned potential (PET-OMat) gave DFT its first guess, and found no other low minimum by pushing the atoms around this vacancy.", "The remaining notes are on the crystal's structure and ground state.", "Learned potentials relaxed some other structures of this formula and put them higher, and DFT didn't calculate them, so one may still be lower."]}, "run_times": {"this_property": ["The learned potential PET-OMat, relaxations of a supercell with a vacancy (49 atoms, 1 defect position): 33 s on 16 vCPUs (AMD EPYC).", "r²SCAN relaxation in a fixed cell, 2 runs (18 k-points, 4 steps): 36 s (49 atoms) and 38 s (50 atoms) on 16 vCPUs (AMD EPYC).", "r²SCAN single point, 4 runs (49 atoms): from 16 s (18 k-points) to 3.6 min (180 k-points) on 16 vCPUs (AMD EPYC), summing to 5.6 min.", "r²SCAN single point, 2 runs (5 atoms): 11 s (180 k-points) and 48 s (1,800 k-points) on 4 vCPUs (AMD EPYC).", "Together these used 2.0 vCPU-hours.", "Its runs, timed or not, include those on the perfect crystal, but not any shared ones behind its element's energy."]}}